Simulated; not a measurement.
{"formula": "Sr8RhPdAu2", "space_group": "P2/m", "property": "relaxed structure and formation energy", "method": {"name": "r²SCAN", "program": "dft", "known_error": "On alloys and other crystals with few anions or none in our tests, it missed measured formation enthalpies by 0.05 eV per atom and volumes by 1.5% on average. Its competing phases and elements may have used any of our builds. Put on one zero, their energies agreed within 0.13 meV per atom in nine of ten, but about one magnetic run in fifty ended in another state."}, "notes": ["A learned potential took the relaxation's first steps, and DFT finished it. No distortion of lower symmetry was looked for, except any that an order of spins or orbitals brings, so the crystal may be unstable against one.", "The values with spin–orbit coupling rest on a further run, with no atom moved. All the others leave it out.", "The hull is built from a list of measured and predicted phases of these elements, in the same method. Most of those were relaxed by a learned potential and then loosely by DFT, which in a few left the potential's cell as it was.", "In our tests the cohesive energies of 22 transition metals missed by 0.4 eV per atom on average, and a compound carries its elements' errors in proportion.", "The states at the Fermi level are averaged over about 0.1 eV.", "A label such as Sr1 counts that element's sites, in the structure's order.", "The formation energy is relative to fcc Sr (ferromagnetic in r²SCAN, unlike the real metal; the moments lower that metal by about 8 meV per Sr atom), fcc Rh, fcc Pd (ferromagnetic in r²SCAN, unlike the real metal; the moments lower that metal by about 10 meV per Pd atom) and fcc Au.", "Our list of phases has no other structure of this formula, so none was compared."], "values": {"formation_energy_eV_per_atom": -0.45, "energy_above_hull_meV_per_atom": 16, "cohesive_energy_eV_per_atom": 3.01, "band_gap_eV": 0.0, "states_at_fermi_level_per_eV_per_atom": 0.62, "unenhanced_sommerfeld_coefficient_mJ_per_K2_per_mol_of_atoms": 1.46, "density_g_per_cm3": 4.58, "volume_Å3_per_atom": 39.42, "magnetic_order": "none", "formation_energy_with_spin_orbit_eV_per_atom": -0.447, "band_gap_with_spin_orbit_eV": 0.0, "states_at_fermi_level_with_spin_orbit_per_eV_per_atom": 0.65, "dimensions_of_bonding": 3, "is_polar": false, "nearest_neighbours_Å": {"Sr–Rh": 2.96, "Sr–Pd": 3.03, "Sr–Au": 3.12}, "neighbours": {"Sr1": "1 Rh at 2.96 Å and 2 Au at 3.15 Å", "Sr2": "1 Pd at 3.03 Å and 2 Au at 3.12 Å", "Sr3": "1 Rh at 2.97 Å, 1 Pd at 3.06 Å and 1 Au at 3.15 Å", "Rh": "6 Sr (2 at 2.96 and 4 at 2.97 Å) [octahedron, angles 85 to 95°]", "Pd": "6 Sr (2 at 3.03 and 4 at 3.06 Å) [octahedron, angles 82 to 98°]", "Au": "6 Sr (2 at 3.12 and 4 at 3.15 Å) [octahedron]"}, "lowest_mixture_of_other_formulas": [{"formula": "Sr3Au2", "space_group": "R-3", "share_of_atoms": 0.417, "formation_energy_eV_per_atom": -0.693, "structure_is_from": "the Materials Project"}, {"formula": "Sr4Rh", "space_group": "Cmce", "share_of_atoms": 0.278, "formation_energy_eV_per_atom": -0.169, "structure_is_from": "OQMD"}, {"formula": "Sr3Pd2", "space_group": "R-3", "share_of_atoms": 0.208, "formation_energy_eV_per_atom": -0.538, "structure_is_by_analogy": true}, {"formula": "Sr5Rh2", "space_group": "C2/c", "share_of_atoms": 0.097, "formation_energy_eV_per_atom": -0.195, "structure_is_from": "Alexandria"}], "energy_above_that_mixture_meV_per_atom": 16}, "structure": {"cell": {"a": 7.203, "b": 9.003, "c": 7.295, "beta": 90.19}, "sites": [["Sr", "2m", 0.254, 0, 0.6827], ["Sr", "2n", 0.2624, 0.5, 0.6766], ["Sr", "4o", 0.2227, 0.2428, 0.1659], ["Rh", "1a", 0, 0, 0], ["Pd", "1b", 0, 0.5, 0], ["Au", "2l", 0.5, 0.2476, 0.5]], "relaxed_in": "r²SCAN", "before_relaxation": {"source": "a calculated one from the Alexandria database", "space_group": "P2/m", "cell": {"a": 7.217, "b": 9.035, "c": 7.326, "beta": 90.02}, "sites": [["Sr", "2m", 0.2479, 0, 0.6772], ["Sr", "2n", 0.2563, 0.5, 0.6713], ["Sr", "4o", 0.2277, 0.2429, 0.1605], ["Rh", "1a", 0, 0, 0], ["Pd", "1b", 0, 0.5, 0], ["Au", "2l", 0.5, 0.2477, 0.5]]}}, "notes_on_the_results": {"notes": ["No lower state came from starting with parallel spins."]}, "run_times": {"relaxation_and_ground_state": ["The learned potential PET-MAD, first guess at the structure, which DFT may not use (12 atoms): 12 s on 4 vCPUs (AMD EPYC).", "r²SCAN single point, 2 runs (12 atoms): 19 s (72 k-points, light settings) and 36 s (24 k-points, spin-polarised) on 4 vCPUs (AMD EPYC).", "r²SCAN single point, 2 runs (12 atoms, 72 k-points, spin-polarised, light settings): 17 to 19 s each on 16 vCPUs (AMD EPYC).", "r²SCAN relaxation, 2 runs (12 atoms): 21 s (200 k-points, 2 steps) and 23 s (90 k-points, 6 steps) on 16 vCPUs (AMD EPYC).", "r²SCAN single point with band energies (12 atoms, 96 k-points, bands at 174 k-points): 20 s on 16 vCPUs (AMD EPYC).", "r²SCAN single point with density of states (12 atoms, 48 k-points, 384-point k-mesh for the density of states): 18 s on 16 vCPUs (AMD EPYC).", "r²SCAN+SOC single point with density of states (12 atoms, 48 k-points, 384-point k-mesh for the density of states): 63 s on 16 vCPUs (AMD EPYC).", "Together these used 53 vCPU-minutes."]}}